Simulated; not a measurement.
{"formula": "Cm2GeBr2", "space_group": "P-3m1", "property": "refractive index and optical absorption", "method": {"name": "r²SCAN+rVV10 by independent particles, moved to HSE06's gap, without excitons, local fields, phonons or spin–orbit coupling", "program": "dft", "known_error": "We have no test on magnets, and in our tests on 54 other crystals with direct gaps over 1.2 eV, it missed the refractive index measured below the gap by 3% on average."}, "notes": ["The onsets share the error of HSE06's gap. We have no test on such magnets, and in our tests on four magnetic dioxides of actinides HSE06 missed the measured gap by 0.3 eV on average.", "The remaining notes are on the crystal's structure and ground state.", "Nearly all the compounds of Cm from which the hull is built are copies of like elements' compounds, so a missing competing phase is likelier than usual.", "r²SCAN+rVV10 can choose the wrong magnetic order, or give one to a crystal that really has none."], "caution": "Some of these results are doubtful; see the notes after them.", "values": {"refractive_index_at_long_wavelengths": 3.51, "electronic_permittivity": 12.3, "refractive_index_at_589_nm": 2.47, "refractive_index_at_589_nm_by_polarisation": {"across c": 1.98, "along c": 3.25}, "birefringence_at_long_wavelengths": 1.11, "birefringence_at_589_nm": 1.35, "abbe_number": null, "onset_of_direct_absorption_at_1_per_μm_eV": 0.71, "onset_above_band_gap_eV": 0.18, "onset_of_direct_absorption_at_10_per_μm_eV": 0.86, "direct_absorption_at_589_nm_per_μm": 18, "efficiency_of_an_ideal_solar_cell_0.5_μm_thick_by_direct_absorption_percent": 14.7}, "structure": {"cell": {"a": 4.222, "c": 9.825}, "sites": [["Cm", "2d", "1/3", "2/3", 0.1654], ["Ge", "1a", 0, 0, 0], ["Br", "2d", "1/3", "2/3", 0.6552]], "relaxed_in": "r²SCAN+rVV10", "starting_structure": "a guess, made by putting other elements into another crystal's structure, with its cell estimated from like compounds, by learned potentials and a fit to DFT's volumes"}, "ground_state": {"method": "r²SCAN+rVV10", "program": "dft", "energy_above_hull_meV_per_atom": 0, "magnetic_order": "antiferromagnetic"}, "notes_on_the_results": {"notes": ["Every transition is moved up by 0.14 eV, which makes the least direct gap 0.53 eV, as in HSE06. That is also its band gap.", "The transition across r²SCAN+rVV10's least direct gap is forbidden or nearly so: its Kane energy 2|p|²/m is under 0.01 eV. The first transition at that point whose mean Kane energy is 1 eV or more lies 0.18 eV higher.", "Some polarisation reaches 1 per μm at 0.69 eV, and at 1.25 eV all of them do, a spread of 0.56 eV. By axis, it is first reached at 0.71 eV across c and 1.25 eV along c.", "Up to 8 eV, the mean ε₂, smoothed by 0.1 eV, has peaks of 12 at 1.0 eV, 6.4 at 2.4 eV and 7.6 at 5.3 eV.", "Light of 589 nm lies above the direct gap, so the index there is the real part of a complex one, which we haven't tested and which can change fast with the wavelength. The mean index doesn't rise from 656 nm to 486, where it is 2.52 and 2.37, so it has no Abbe number.", "Sunlight (AM1.5G) offers 65.8 mA/cm² above the band gap of 0.53 eV, of which a film 500 nm thick on a mirror, with no reflection at its front, absorbs 60.1. With only the radiative loss of a perfect absorber with that gap, a film's efficiency would be 14.7%.", "In a magnet one shift for all transitions is crude, and those within an ion's own shell, which colour many such crystals, are missing. Its magnetic order, with its orbitals, has less symmetry than the given structure, and so adds to any difference between polarisations. Domains, or warmth, would average that part out. Local fields would lower the index and the absorption most for light polarised perpendicular to its layers. In our tests on four layered semiconductors, that index less the one within the layers was 0.2 to 0.6 too high, so a large birefringence may be half the real one, and a small one many times too small or of the wrong sign. If p, d or f levels of Cm form a band edge, spin–orbit coupling mixes them, which can brighten a weak or forbidden transition, though not one that parity forbids, and can shrink the spread between polarisations. r²SCAN+rVV10 misplaces the f levels of Cm, so the transitions from or to them are unreliable.", "The order of its spins splits polarisations that the given structure makes alike, so the spread of the onsets is unsure, and the birefringence may owe something to that order.", "Where absorption is strong near so narrow a direct gap, a small error in that gap changes the index greatly, even at long wavelengths. So the index, the permittivity and any birefringence may be far off.", "The remaining notes are on the crystal's structure and ground state.", "In r²SCAN+rVV10, a gap as narrow as this crystal's is often half the real one, or less."]}, "run_times": {"this_property": ["HSE06 single point with band energies, 2 runs (10 atoms, 30 k-points, bands at 6 k-points, spin-polarised): 4.6 to 5.1 min each on 16 vCPUs (Intel Xeon).", "PBEsol+U single point, 2 runs (10 atoms, 8 k-points, spin-polarised): 10 to 11 s each on 4 vCPUs (Intel Xeon).", "PBEsol+U search for the lowest filling of the orbitals (10 atoms, 8 k-points, spin-polarised, light settings): 36 s on 4 vCPUs (Intel Xeon).", "r²SCAN+rVV10 single point with independent-particle optics, 2 runs (10 atoms, 288 k-points, spin-polarised): 82 s (1 k-point for the optics, 62 empty bands) and 26 min (102 empty bands, k·p interpolation between the k-points) on 16 vCPUs (Intel Xeon).", "Together these used 9.9 vCPU-hours."]}}